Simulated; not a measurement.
{"formula": "Sr5Sn2P6", "space_group": "Pbam", "property": "Bader charges", "method": {"name": "r²SCAN+rVV10, with Bader's analysis of the density", "program": "our DFT code", "known_error": "In our tests on over 100 crystals, our DFT code's and VASP's mean charges of an element differed by 0.01 e in the median, and by about 0.3 e at most, in perchlorates, where our DFT code's match a calculation with all the electrons."}, "notes": ["Sites are numbered by element in the order of the structure's list, and are given only where an element's atoms differ by 0.05 e or more.", "A Bader charge is not an oxidation state: in a salt it's usually smaller, and in an alloy it also counts how the atoms share the space.", "Our own script averages the atoms' charges, and gives any maximum of the density on a bond between two like atoms of a non-metal or metalloid to those atoms.", "The values leave out spin–orbit coupling."], "caution": "The crystal's structure or ground state is in some doubt; see the notes after the results.", "structure": {"cell": {"a": 12.171, "b": 13.851, "c": 4.128}, "sites": [["Sr", "2a", 0, 0, 0], ["Sr", "4g", 0.119, 0.2399, 0], ["Sr", "4g", 0.1266, 0.5698, 0], ["Sn", "4h", 0.2158, 0.8963, 0.5], ["P", "4g", 0.1349, 0.8069, 0], ["P", "4h", 0.0789, 0.3953, 0.5], ["P", "4h", 0.1711, 0.0748, 0.5]], "relaxed_in": "r²SCAN+rVV10", "starting_structure": "a calculated one from the Materials Project"}, "values": {"mean_charges_e": {"Sr": 1.44, "Sn": 0.81, "P": -1.47}, "charges_of_unlike_sites_e": {"P1": -1.26, "P2": -1.54, "P3": -1.61}, "mean_basin_volumes_Å3": {"Sr": 19.4, "Sn": 22.1, "P": 34.4}}, "ground_state": {"method": "r²SCAN+rVV10", "program": "our DFT code", "energy_above_hull_meV_per_atom": 0, "magnetic_order": "none"}, "notes_on_the_results": {"notes": ["The remaining notes are on the crystal's structure and ground state.", "At its size, the gap in r²SCAN+rVV10 is typically 20 to 40% too narrow, by our tests, and can be under half the real one."]}, "run_times": {"this_property": ["Our DFT code, r²SCAN+rVV10 single point with Bader charges (26 atoms, 81 k-points): 22 s on 16 vCPUs (AMD EPYC)."]}}